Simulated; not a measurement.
{"formula": "Tl2PbRuF8", "space_group": "P2/m", "property": "altermagnetism and spin splitting", "method": {"name": "r²SCAN", "program": "dft", "known_error": "Its classing of a given order agreed with a second analysis for all 137 antiferromagnets in our tests, so it is as sure as the calculated order and structure."}, "notes": ["The values leave out spin–orbit coupling.", "The remaining notes are on the crystal's structure and ground state.", "The magnetic orders were compared without spin–orbit coupling, which is strong on Ru, and can change which is lowest.", "r²SCAN can choose the wrong magnetic order, or give one to a crystal that really has none."], "caution": "The crystal's structure or ground state is in some doubt; see the notes after the results.", "values": {"is_altermagnet": false, "largest_spin_moment_within_a_sphere_μB": 1.13}, "structure": {"cell": {"a": 4.4, "b": 7.603, "c": 6.395, "beta": 95.5}, "sites": [["Tl", "2i", 0, 0.2579, 0], ["Pb", "1g", 0.5, 0, 0.5], ["Ru", "1h", 0.5, 0.5, 0.5], ["F", "2m", 0.0147, 0, 0.2713], ["F", "2n", 0.1288, 0.5, 0.3313], ["F", "4o", 0.3996, 0.3037, 0.6819]], "relaxed_in": "r²SCAN", "starting_structure": "a calculated one from the Alexandria database"}, "ground_state": {"method": "r²SCAN", "program": "dft", "energy_above_hull_meV_per_atom": 82, "magnetic_order": "antiferromagnetic"}, "notes_on_the_results": {"notes": ["In the calculated order, spins are opposed in all of the Ru–Ru pairs at 4.40 Å. The real crystal's pattern can be another.", "It isn't an altermagnet, since a translation takes one spin's atoms to the other's, which makes the two spins' bands the same at every k-point. None of the orders that were searched is one.", "The remaining notes are on the crystal's structure and ground state.", "The crystal's relaxation moved far from the starting structure.", "Without a U, the gap in r²SCAN of a compound with moments on an open d shell can be several times too narrow."]}}